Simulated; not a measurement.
{"material": "Hf0.5Zr0.5O2 with Er on 6.25% of the cation sites and compensating vacancies on 1.56% of the O sites, as a (001) film at -2% biaxial strain", "wanted": "its permittivity, stiffness and piezoelectric constants", "series": ["Hf0.5Zr0.5O2 with 2 X on cation sites and 1 anion vacancy, in a cell of 32 formula units, as a (001) film at -2% strain: the element X changes", "Hf0.5Zr0.5O2 with 2 Er on cation sites and 1 anion vacancy, in a cell of 32 formula units, as a (001) film: the strain changes", "Fluorite oxides with 2 Er on cation sites and 1 anion vacancy, in a cell of 32 formula units, as a (001) film at -2% strain: the host changes"], "method": "Plane-wave PAW DFT in our DFT code, at 0 K, in a neutral periodic cell of 32 formula units, Hf15Zr15Er2O63, with a smooth cutoff centred at 570 eV (510 in HSE06). Structures were searched with the learned potential PET-MAD, and relaxed on the forces of r²SCAN+rVV10. The cations are in one fixed quasi-random arrangement. Vacancies and guest anions are on the lowest sites that a search of each stress-free phase found. The search for the tetragonal phase leans against forms in which Hf and Zr lose their eighth bond, so such a form can lie lower. The film is a bulk cell with no surfaces, whose plane is held at this strain from the same composition's stress-free polar phase (positive is tensile). It can stretch and shear out of that plane. The other phases are clamped to that plane, each in the lowest of the orientations that fit it best. One that wasn't found may last in an orientation that fits less well. The 4f shell of Er is held in the core. Values in r²SCAN, PBEsol and LDA are each relaxed again in that functional, on its own lattice. Gaps are between the last filled and the first empty level on four k-points that include Γ, after a search for lower electronic states, and HSE06's are on the r²SCAN+rVV10 structures. Optical permittivities and Born charges are by perturbation theory, on k-points that our DFT code refines. The ions' harmonic response, the stiffness and the Berry phases are by finite differences on the k-point (¼, ¼, ¼).", "definitions": "Permittivities are relative and at fixed strain, stiffnesses are at fixed field, and piezoelectric constants are the proper ones. All are those of one domain, with no part from moving walls, hopping defects or a change of phase. Axes 1, 2 and 3 are x, y and z, which lie along or near each cell's a, b and c. In the polar phase a is the long axis, and c points along the polarisation as counted from the fluorite structure. The tetragonal phase has a cell like the fluorite's, and its fourfold axis is that of its largest shift, which is usually a. d33f is along the normal of the film, with the plane across it clamped. A mean is a third of the trace. Stiffnesses are the slopes of the stress in the strained state, and C13 is that of σ3. The effective polar frequency is that at which one vibration with all the Born charges' strength would give the ions' part of the permittivity. The shifts are means along axis 3, for a field or a strain along it, and linearity is tested only there. Coordinations are Hoppe's effective ones.", "known_errors": ["Mean errors of r²SCAN+rVV10 against measurements at room temperature, with marks that were set beforehand: monoclinic and polar fluorites' static permittivity, 17% on 4 values (mark 25%); bulk yttria-stabilised zirconia's static permittivity, 21% on 4 values (mark 20%) and 44% on 1 change with doping, which misses; doped tetragonal and cubic films' static permittivity, 41% on 6 values (mark 25%), which misses; yttria-stabilised zirconia's optical permittivity, 9% on 1 value (mark 10%).", "For HfO2 and its alloys alone, the sizes were off by these amounts: static permittivity −31 to +145% (8 values).", "For ZrO2 and its alloys alone, the sizes were off by these amounts: static permittivity −11 to +27% (6 values); optical permittivity +9% (1 value).", "Laboratories differ by up to about half on these permittivities. Stiffnesses, piezoelectric constants, strained films and uncompensated vacancies weren't checked against measurements.", "Against denser k-meshes, in one or two doped cells, the semilocal permittivities, stiffnesses and e33 moved by 0.2% at most, and the shears' e by under 2%, but the one k-point splits tetragonal HfO2's two equal principal values by up to 6%.", "In 16 polar cells VASP, along our DFT code's patterns of shifts, differed on average by 2.9% in the ions' part of ε33, 3.7% in e33 and 0.6% in C33.", "In 3 doped hafnias, the standard deviation between two or three quasi-random arrangements was 0 to 2% in the monoclinic phase's mean static permittivity, 1 to 5% in the polar one's, 18 to 39% in the tetragonal one's and 7 to 43% in e33.", "In 5 doped zirconias, the standard deviation between two or three quasi-random arrangements was 0 to 1% in the monoclinic phase's mean static permittivity, 1 to 10% in the polar one's, 2 to 7% in the tetragonal one's and 3 to 32% in e33."], "phases": {"polar orthorhombic (Pca2₁)": {"mean_static_permittivity": {"r²SCAN+rVV10": 21.5, "r²SCAN": 22.0, "PBEsol": 22.7, "LDA": 21.8}, "static_permittivity_normal_to_the_film": {"r²SCAN+rVV10": 24.0, "r²SCAN": 24.4, "PBEsol": 24.9, "LDA": 24.1}, "static_permittivity_11_22_33": {"r²SCAN+rVV10": [18.5, 21.9, 24.0], "r²SCAN": [19.0, 22.5, 24.4], "PBEsol": [19.6, 23.6, 24.9], "LDA": [18.7, 22.5, 24.1]}, "mean_optical_permittivity": {"r²SCAN+rVV10": 4.84, "r²SCAN": 4.81, "PBEsol": 5.26, "LDA": 5.26}, "e33_C_per_m2": {"r²SCAN+rVV10": -0.89, "r²SCAN": -0.66, "PBEsol": -0.77, "LDA": -1.01}, "e31_C_per_m2": {"r²SCAN+rVV10": -0.57, "r²SCAN": -0.68, "PBEsol": -0.51, "LDA": -0.29}, "e32_C_per_m2": {"r²SCAN+rVV10": -1.69, "r²SCAN": -1.59, "PBEsol": -1.57, "LDA": -1.63}, "e15_C_per_m2": {"r²SCAN+rVV10": 0.02, "r²SCAN": -0.01, "PBEsol": 0.02, "LDA": 0.08}, "e24_C_per_m2": {"r²SCAN+rVV10": 0.79, "r²SCAN": 0.79, "PBEsol": 0.84, "LDA": 0.87}, "d33f_pm_per_V": {"r²SCAN+rVV10": -2.18, "r²SCAN": -1.62, "PBEsol": -1.97, "LDA": -2.46}, "C11_C22_C33_GPa": {"r²SCAN+rVV10": [438, 393, 414], "r²SCAN": [427, 396, 416], "PBEsol": [420, 380, 401], "LDA": [446, 397, 419]}, "C23_C13_C12_GPa": {"r²SCAN+rVV10": [147, 142, 199], "r²SCAN": [147, 136, 192], "PBEsol": [145, 141, 194], "LDA": [154, 157, 212]}, "C44_C55_C66_GPa": {"r²SCAN+rVV10": [90, 92, 135], "r²SCAN": [89, 88, 132], "PBEsol": [83, 86, 128], "LDA": [87, 92, 135]}, "gap_eV": {"r²SCAN+rVV10": 3.79, "r²SCAN": 3.87, "PBEsol": 3.38, "LDA": 3.34, "HSE06": 4.9}, "lattice_constants_A": {"r²SCAN+rVV10": [5.155, 4.953, 5.159], "r²SCAN": [5.171, 4.964, 5.172], "PBEsol": [5.147, 4.948, 5.154], "LDA": [5.102, 4.911, 5.116]}, "what_explains_them_in_r²SCAN+rVV10": {"angles_deg": [89.6, 90.0, 90.0], "volume_per_cation_site_A3": 32.94, "density_g_per_cm3": 8.489, "by_element": {"Er": {"coordination": 6.4, "bond_A": 2.231, "bader_charge_e": 2.19, "mean_born_charge_e": 3.94, "shift_against_O_pm_per_MV_per_cm": 1.05, "shift_against_O_pm_per_percent_of_strain": -1.34}, "Hf": {"coordination": 6.7, "bond_A": 2.115, "bader_charge_e": 2.72, "mean_born_charge_e": 5.22, "shift_against_O_pm_per_MV_per_cm": 0.76, "shift_against_O_pm_per_percent_of_strain": -0.8}, "Zr": {"coordination": 6.7, "bond_A": 2.127, "bader_charge_e": 2.68, "mean_born_charge_e": 5.3, "shift_against_O_pm_per_MV_per_cm": 0.79, "shift_against_O_pm_per_percent_of_strain": -0.77}, "O": {"coordination": 3.4, "bond_A": 2.124, "bader_charge_e": -1.36, "mean_born_charge_e": -2.63}}, "mean_stress_in_the_plane_GPa": -9.7, "anions'_mean_polar_shift_A": 0.285, "vacancies'_and_guest_anions'_sites": [{"what": "anion vacancy", "bonded_sites": ["Er", "Hf", "Zr"], "nearest_dopant_A": 2.0}], "effective_polar_frequency_per_cm": 320, "ions'_part_of_the_permittivity_33": {"linear": 19.2, "between fields of ±1 MV/cm": 19.2}, "with_the_ions_clamped": {"e33_C_per_m2": 0.64, "C33_GPa": 450}, "ions'_part_of_e33_C_per_m2": {"linear": -1.53, "between strains of ±0.5%": -1.53}}}, "tetragonal (P4₂/nmc)": {"orientation": "It has its fourfold axis in the film's plane.", "mean_static_permittivity": {"r²SCAN+rVV10": 36.0, "r²SCAN": 40.3, "PBEsol": 38.7, "LDA": 33.7}, "static_permittivity_normal_to_the_film": {"r²SCAN+rVV10": 45.0, "r²SCAN": 51.7, "PBEsol": 48.0, "LDA": 39.6}, "static_permittivity's_principal_values": {"r²SCAN+rVV10": [20.5, 41.5, 46.2], "r²SCAN": [20.4, 46.8, 53.8], "PBEsol": [22.0, 44.6, 49.5], "LDA": [22.4, 37.9, 40.9]}, "mean_optical_permittivity": {"r²SCAN+rVV10": 4.9, "r²SCAN": 4.87, "PBEsol": 5.34, "LDA": 5.35}, "gap_eV": {"r²SCAN+rVV10": 4.53, "r²SCAN": 4.56, "PBEsol": 4.0, "LDA": 3.97, "HSE06": 5.7}, "lattice_constants_A": {"r²SCAN+rVV10": [5.155, 4.953, 5.125], "r²SCAN": [5.171, 4.964, 5.139], "PBEsol": [5.147, 4.948, 5.117], "LDA": [5.102, 4.911, 5.072]}, "share_of_Hf_and_Zr_with_eight_bonds_of_those_that_vacancies_allow": {"r²SCAN+rVV10": 0.99, "r²SCAN": 0.95, "PBEsol": 0.99, "LDA": 0.99}, "what_explains_them_in_r²SCAN+rVV10": {"angles_deg": [90.4, 89.8, 90.0], "volume_per_cation_site_A3": 32.72, "density_g_per_cm3": 8.545, "by_element": {"Er": {"coordination": 7.8, "bond_A": 2.295, "bader_charge_e": 2.23, "mean_born_charge_e": 3.98, "shift_against_O_pm_per_MV_per_cm": 1.35}, "Hf": {"coordination": 6.7, "bond_A": 2.128, "bader_charge_e": 2.73, "mean_born_charge_e": 5.29, "shift_against_O_pm_per_MV_per_cm": 1.57}, "Zr": {"coordination": 7.0, "bond_A": 2.154, "bader_charge_e": 2.7, "mean_born_charge_e": 5.42, "shift_against_O_pm_per_MV_per_cm": 1.49}, "O": {"coordination": 3.5, "bond_A": 2.149, "bader_charge_e": -1.36, "mean_born_charge_e": -2.68}}, "mean_stress_in_the_plane_GPa": -7.0, "anions'_mean_tetragonal_shift_along_a_b_c_A": [0.2, 0.01, 0.07], "vacancies'_and_guest_anions'_sites": [{"what": "anion vacancy", "bonded_sites": ["Hf", "Hf", "Zr", "Zr"], "nearest_dopant_A": 4.0}], "effective_polar_frequency_per_cm": 235, "ions'_part_of_the_permittivity_33": {"linear": 39.9, "between fields of ±1 MV/cm": 40.3}}}, "monoclinic (P2₁/c)": {"orientation": "It has its long axis (when stress-free) along the film's normal and its twofold axis in the film's plane.", "mean_static_permittivity": {"r²SCAN+rVV10": 17.2, "r²SCAN": 17.6, "PBEsol": 18.1, "LDA": 17.2}, "static_permittivity_normal_to_the_film": {"r²SCAN+rVV10": 15.1, "r²SCAN": 15.4, "PBEsol": 15.7, "LDA": 15.0}, "static_permittivity's_principal_values": {"r²SCAN+rVV10": [14.8, 18.1, 18.8], "r²SCAN": [15.1, 18.5, 19.1], "PBEsol": [15.5, 18.9, 19.8], "LDA": [14.8, 18.0, 18.9]}, "mean_optical_permittivity": {"r²SCAN+rVV10": 4.69, "r²SCAN": 4.65, "PBEsol": 5.08, "LDA": 5.09}, "gap_eV": {"r²SCAN+rVV10": 4.12, "r²SCAN": 4.19, "PBEsol": 3.68, "LDA": 3.61, "HSE06": 5.25}, "lattice_constants_A": {"r²SCAN+rVV10": [5.155, 4.953, 5.38], "r²SCAN": [5.171, 4.964, 5.408], "PBEsol": [5.147, 4.948, 5.386], "LDA": [5.102, 4.911, 5.336]}, "what_explains_them_in_r²SCAN+rVV10": {"angles_deg": [97.9, 90.1, 90.0], "volume_per_cation_site_A3": 34.02, "density_g_per_cm3": 8.218, "by_element": {"Er": {"coordination": 6.7, "bond_A": 2.237, "bader_charge_e": 2.2, "mean_born_charge_e": 3.88, "shift_against_O_pm_per_MV_per_cm": 0.41}, "Hf": {"coordination": 6.5, "bond_A": 2.104, "bader_charge_e": 2.71, "mean_born_charge_e": 5.15, "shift_against_O_pm_per_MV_per_cm": 0.41}, "Zr": {"coordination": 6.5, "bond_A": 2.118, "bader_charge_e": 2.67, "mean_born_charge_e": 5.24, "shift_against_O_pm_per_MV_per_cm": 0.43}, "O": {"coordination": 3.4, "bond_A": 2.116, "bader_charge_e": -1.35, "mean_born_charge_e": -2.6}}, "mean_stress_in_the_plane_GPa": -9.8, "vacancies'_and_guest_anions'_sites": [{"what": "anion vacancy", "bonded_sites": ["Hf", "Hf", "Zr"], "nearest_dopant_A": 3.4}], "effective_polar_frequency_per_cm": 363, "ions'_part_of_the_permittivity_33": {"linear": 10.6, "between fields of ±1 MV/cm": 10.6}}}}, "changes": {"from": "Hf0.5Zr0.5O2 with Er on 6.25% of the cation sites and compensating vacancies on 1.56% of the O sites, as a (001) film at 0% biaxial strain", "the polar phase's static permittivity normal to the film": {"r²SCAN+rVV10": -0.5, "r²SCAN": -0.8, "PBEsol": -0.4, "LDA": 0.1, "methods_agree_on_the_sign": "too close to tell"}, "the polar phase's e33, in C/m²": {"r²SCAN+rVV10": 0.51, "r²SCAN": 0.57, "PBEsol": 0.53, "LDA": 0.48, "methods_agree_on_the_sign": "yes"}, "the polar phase's d33 with its plane clamped, in pm/V": {"r²SCAN+rVV10": 1.53, "r²SCAN": 1.62, "PBEsol": 1.61, "LDA": 1.49, "methods_agree_on_the_sign": "yes"}, "the tetragonal phase's static permittivity normal to the film, with its fourfold axis in the film's plane": {"LDA": -0.2, "methods_agree_on_the_sign": "no", "note": "In at least one method the other case's tetragonal cell is far from its pure phase."}, "the monoclinic phase's static permittivity normal to the film, with its long axis (when stress-free) along the film's normal and its twofold axis in the film's plane": {"r²SCAN+rVV10": -0.4, "r²SCAN": -0.5, "PBEsol": -0.5, "LDA": -0.3, "methods_agree_on_the_sign": "yes"}}, "r²SCAN+rVV10_structure_of_the_polar_phase": {"cell_A": [[10.311, 0.0, 0.0], [0.0, 9.907, 0.0], [0.008, 0.068, 10.318]], "fractional_positions": {"Er": "0.9871 0.9944 0.9968; 0.7651 0.4866 0.7409", "Hf": "0.9837 0.9891 0.5017; 0.0193 0.7601 0.2507; 0.9850 0.4887 0.4967; 0.0159 0.2593 0.7500; 0.7346 0.7591 0.4975; 0.7340 0.2563 0.4986; 0.4988 0.7639 0.7404; 0.5148 0.7598 0.2486; 0.4859 0.4894 0.0032; 0.4861 0.4872 0.5031; 0.5173 0.2577 0.7522; 0.2665 0.9902 0.2480; 0.2338 0.7588 0.0004; 0.2316 0.7586 0.4977; 0.2328 0.2623 0.0036", "Zr": "0.0170 0.7570 0.7502; 0.9843 0.4903 0.9999; 0.0183 0.2595 0.2502; 0.7643 0.9865 0.7468; 0.7685 0.9928 0.2546; 0.7400 0.7668 0.0170; 0.7669 0.4908 0.2520; 0.7350 0.2597 0.0027; 0.4841 0.9916 0.9962; 0.4836 0.9930 0.4969; 0.5159 0.2597 0.2506; 0.2597 0.9929 0.7496; 0.2686 0.4881 0.7510; 0.2682 0.4917 0.2518; 0.2334 0.2582 0.5004", "O": "0.8602 0.8465 0.8726; 0.8794 0.8470 0.6237; 0.8722 0.8510 0.3777; 0.8789 0.8501 0.1337; 0.9292 0.5940 0.8232; 0.8204 0.5874 0.5508; 0.9392 0.5855 0.3119; 0.8114 0.5858 0.0619; 0.8747 0.3430 0.8765; 0.8824 0.3486 0.6214; 0.8689 0.3521 0.3756; 0.8817 0.3568 0.1269; 0.9326 0.0835 0.7980; 0.8115 0.0809 0.5609; 0.9369 0.0880 0.3221; 0.8108 0.0923 0.0781; 0.6173 0.8605 0.8711; 0.6265 0.8904 0.6234; 0.6176 0.8928 0.3751; 0.6298 0.9013 0.1267; 0.5818 0.6464 0.5931; 0.6857 0.6644 0.3170; 0.5694 0.6597 0.0708; 0.6172 0.3940 0.8772; 0.6266 0.3833 0.6197; 0.6200 0.3973 0.3758; 0.6310 0.3962 0.1268; 0.6789 0.1501 0.8269; 0.5664 0.1552 0.5732; 0.6827 0.1613 0.3223; 0.5612 0.1625 0.0681; 0.3638 0.8535 0.8715; 0.3763 0.8543 0.6192; 0.3674 0.8518 0.3712; 0.3840 0.8531 0.1213; 0.4504 0.5890 0.8231; 0.3254 0.5938 0.5736; 0.4379 0.5905 0.3249; 0.3196 0.5901 0.0697; 0.3707 0.3524 0.8758; 0.3823 0.3517 0.6262; 0.3715 0.3545 0.3775; 0.3807 0.3534 0.1260; 0.4347 0.0832 0.8133; 0.3144 0.0879 0.5671; 0.4353 0.0868 0.3163; 0.3158 0.0868 0.0653; 0.1212 0.8881 0.8693; 0.1302 0.8948 0.6213; 0.1193 0.8975 0.3751; 0.1377 0.8905 0.1284; 0.1887 0.6562 0.8202; 0.0700 0.6568 0.5686; 0.1860 0.6611 0.3211; 0.0645 0.6633 0.0679; 0.1206 0.3961 0.8755; 0.1321 0.3963 0.6264; 0.1209 0.3965 0.3754; 0.1340 0.4031 0.1261; 0.1814 0.1600 0.8253; 0.0656 0.1604 0.5686; 0.1882 0.1613 0.3182; 0.0701 0.1718 0.0752"}}, "run_times": ["one phase's search with PET-MAD, and its r²SCAN+rVV10 relaxations in our DFT code, 6 runs (95 atoms): 651 to 2,450 s each on 8 vCPUs (AMD EPYC).", "one phase's r²SCAN+rVV10 relaxations in our DFT code as a clamped film, with starts and steps from PET-MAD, 3 runs (95 atoms): 116 to 698 s each on 8 vCPUs (Intel Xeon).", "r²SCAN+rVV10 relaxations and responses to fields and strains, for 3 phases, in our DFT code (95 atoms): 7,052 s on 16 vCPUs (Intel Xeon).", "the phases relaxed again in r²SCAN, in our DFT code, with steps from PET-MAD (95 atoms): 405 s on 8 vCPUs (Intel Xeon).", "r²SCAN relaxations and responses to fields and strains, for 3 phases, in our DFT code (95 atoms): 2,321 s on 16 vCPUs (Intel Xeon).", "the phases relaxed again in PBEsol, in our DFT code, with steps from PET-MAD (95 atoms): 164 s on 8 vCPUs (AMD EPYC).", "PBEsol relaxations and responses to fields and strains, for 3 phases, in our DFT code (95 atoms): 1,303 s on 16 vCPUs (AMD EPYC).", "the phases relaxed again in LDA, in our DFT code, with steps from PET-MAD (95 atoms): 244 s on 8 vCPUs (Intel Xeon).", "LDA relaxations and responses to fields and strains, for 3 phases, in our DFT code (95 atoms): 1,619 s on 16 vCPUs (Intel Xeon).", "HSE06 single points in our DFT code, with a search for lower electronic states (95 atoms): 1,802 s on 16 vCPUs (Intel Xeon)."]}